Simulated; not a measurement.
{"formula": "La2MnPd3Sb4", "space_group": "P-4m2", "property": "magnetic ground state among collinear orders", "method": {"name": "r²SCAN", "program": "dft", "known_error": "On metals of V to Ni other than oxides and halides in our tests, it told rightly whether a magnet has a net moment or is an antiferromagnet in 82 of 96, made strong magnets' net moments 14% too large on average, and gave moments to 13 of 22 that have no magnetic order. Its competing phases and elements may have used any of our builds. Put on one zero, their energies agreed within 0.13 meV per atom in nine of ten, but about one magnetic run in fifty ended in another state."}, "notes": ["The moments are spins alone, and a site's is that within a sphere whose radius is about 0.4 of its atom's shortest bond.", "The values with spin–orbit coupling rest on a further run, with no atom moved and the spins started along c. All the others leave it out.", "Plain r²SCAN's moments in the antiferromagnetic metals that we tested were about right where the measured ones are large, but 1 to 2 μB too high where those are about 2 μB or less. Plain r²SCAN also gives moments, small or large, to many metals that have no magnetic order."], "caution": "Some of these results are doubtful; see the notes after them.", "structure": {"cell": {"a": 4.538, "c": 11.269}, "sites": [["La", "2g", 0, 0.5, 0.2489], ["Mn", "1a", 0, 0, 0], ["Pd", "1b", 0.5, 0.5, 0], ["Pd", "2g", 0, 0.5, 0.6325], ["Sb", "1c", 0.5, 0.5, 0.5], ["Sb", "1d", 0, 0, 0.5], ["Sb", "2g", 0, 0.5, 0.8648]], "relaxed_in": "r²SCAN", "starting_structure": "a calculated one from the Alexandria database"}, "values": {"magnetic_order": "antiferromagnetic", "kind_of_order_is_decided_in_this_method": true, "net_moment_μB_per_formula_unit": 0.0, "site_moments_μB": {"Mn": [4.0, -4.0]}, "with_spin_orbit": {"sizes_of_spin_moments_μB": {"Mn": 4.0}}, "without_it_on_the_same_k_points": {"sizes_of_spin_moments_μB": {"Mn": 4.0}}, "list_of_orders": [{"order": "the ground state's order (spins opposed in all of the Mn–Mn pairs at 4.56 Å and none at 11.19 Å)", "energy_meV_per_magnetic_atom": -37}, {"order": "spins opposed in all of the Mn–Mn pairs at 4.56 Å and all at 11.19 Å", "energy_meV_per_magnetic_atom": -30}, {"order": "spins opposed in half of the Mn–Mn pairs at 4.56 Å and none at 11.19 Å", "energy_meV_per_magnetic_atom": -8.6}, {"order": "spins opposed in none of the Mn–Mn pairs at 4.56 Å and all at 11.19 Å", "energy_meV_per_magnetic_atom": -8.5}, {"order": "parallel spins", "energy_meV_per_magnetic_atom": 0}]}, "ground_state": {"method": "r²SCAN", "program": "dft", "energy_above_hull_meV_per_atom": 48}, "notes_on_the_results": {"notes": ["By their coarse meshes of k-points, the list's energies can be several meV off.", "Spins are opposed in all of the Mn–Mn pairs at 4.54 Å and in none at 6.42 Å. The spins form alternating (110) layers, 3.2 Å apart.", "This is the lowest state found from six collinear starts. The list's distances and energies, per Mn, are from rougher runs with fewer k-points, on the structure relaxed from parallel spins. With the two compared states relaxed and with the full k-points, this state lies 30 meV per Mn below parallel spins. The list leaves out further states, from −1.3 up."]}}